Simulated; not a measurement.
{"material": "amorphous C₃₉Si₃₁N₃₀ at 3.157 g/cm³", "nominal_atomic_percent": {"C": 39.0, "N": 30.0, "Si": 31.0}, "how_its_cells_were_made": "Learned potentials (NEPs) cooled 6 melts of about 100 atoms (starting temperature 4200 to 5100 K) at 9.2 to 11 K/ps, at the stated density. Of several coolings of each, the amorphous one of lowest energy was annealed by the learned potential PET-MAD. The amorphous ones were 6 from NEP89. VASP, in r²SCAN+rVV10 without spin, then relaxed each glass's atoms at 0 K. Springs hindered gas molecules from forming while it was hot. The density is an input. So fast a quench leaves far more dangling bonds than a real film has, and the composition may really crystallise or unmix.", "cell": "Number 5 of 6. One cell's values scatter about the glass's.", "atoms_in_the_cell": {"C": 39, "N": 30, "Si": 31}, "structure": {"method": "A learned potential's quench, last relaxed in r²SCAN+rVV10 by our DFT code.", "cubic_cell_side_angstrom": 9.745, "positions_angstrom": {"C": [[3.17, 7.13, 6.33], [7.92, 7.86, 5.79], [3.9, 6.33, 5.27], [4.97, 3.65, 8.43], [0.16, 5.35, 2.9], [7.24, 2.45, 5.68], [8.91, 4.29, 3.09], [0.67, 1.4, 3.08], [6.47, 3.15, 6.7], [1.38, 4.82, 2.17], [8.24, 4.21, 4.29], [7.4, 6.92, 6.92], [9.23, 1.37, 4.01], [5.62, 4.82, 8.0], [2.6, 4.42, 2.97], [1.82, 1.89, 3.59], [7.42, 5.47, 6.27], [8.96, 8.28, 8.71], [9.53, 1.86, 5.37], [7.29, 1.1, 2.54], [8.07, 7.08, 8.4], [8.52, 5.05, 5.37], [0.35, 1.25, 1.62], [8.11, 2.11, 3.23], [0.22, 8.2, 9.65], [5.19, 6.21, 7.99], [8.8, 3.12, 2.28], [1.24, 3.59, 1.26], [6.68, 4.45, 7.1], [6.22, 5.49, 5.39], [3.48, 3.95, 1.8], [5.42, 2.57, 7.52], [7.29, 3.02, 4.28], [8.49, 2.21, 6.21], [0.21, 2.66, 1.46], [2.57, 3.4, 0.81], [5.34, 6.43, 5.69], [5.83, 7.14, 6.93], [0.4, 6.83, 0.46]], "N": [[2.71, 4.42, 7.77], [2.88, 9.47, 1.33], [7.76, 7.72, 4.46], [5.3, 1.11, 0.3], [4.24, 3.21, 4.78], [2.93, 1.38, 8.74], [2.7, 7.04, 2.56], [7.71, 2.39, 9.22], [1.8, 9.13, 6.89], [0.33, 8.49, 2.7], [0.73, 6.27, 7.47], [7.65, 7.28, 1.81], [2.49, 1.97, 6.4], [5.06, 8.16, 3.01], [6.91, 0.14, 7.88], [6.16, 3.4, 1.51], [1.49, 4.39, 5.41], [4.54, 8.71, 8.87], [5.55, 6.21, 0.81], [2.82, 9.09, 4.21], [0.89, 7.21, 4.93], [0.12, 1.11, 8.14], [4.58, 0.17, 6.24], [4.54, 1.28, 2.9], [8.67, 8.95, 6.01], [3.05, 6.49, 9.53], [7.39, 9.64, 3.05], [5.2, 5.32, 3.17], [8.06, 5.03, 0.24], [9.71, 4.06, 8.15]], "Si": [[2.02, 6.27, 1.12], [7.19, 6.47, 0.34], [8.93, 2.56, 8.01], [5.51, 8.96, 7.42], [3.84, 9.44, 2.83], [1.01, 9.45, 1.13], [4.22, 1.91, 6.24], [0.31, 5.63, 4.71], [8.76, 9.3, 4.13], [8.64, 9.66, 7.64], [4.18, 6.71, 3.43], [7.71, 3.51, 0.78], [5.11, 4.73, 1.58], [4.62, 7.11, 9.48], [9.29, 6.95, 2.06], [3.23, 8.92, 5.89], [3.11, 4.67, 4.7], [6.35, 1.51, 8.73], [1.17, 4.67, 7.15], [5.75, 1.75, 1.78], [3.25, 3.16, 8.89], [3.39, 2.57, 3.14], [1.7, 7.94, 3.63], [1.4, 2.5, 5.22], [9.31, 5.69, 8.86], [1.72, 0.92, 7.59], [3.3, 6.04, 7.87], [3.82, 0.29, 9.73], [6.74, 8.04, 3.04], [1.39, 7.5, 6.56], [5.77, 4.13, 4.28]]}}, "density": {"method": "It's an input.", "g_per_cm3": 3.16}, "pressure": {"method": "The static pressure at that density, in r²SCAN+rVV10 by our DFT code.", "known_error": "It was within 1.5 GPa of VASP's in 19 films. It depends on the quench, and isn't a prediction of a deposited film's stress.", "gpa": 9.1}, "thermal_conductivity": {"method": "Calculated by the harmonic theory of Allen and Feldman, in r²SCAN+rVV10 without spin, by our plane-wave PAW DFT code. That relaxed the cell's atoms again at its volume, to 0.003 eV/Å, and found its force constants by perturbation theory, at 500 eV and the k-point (¼, ¼, ¼). They were interpolated to 4×4×4 wavevectors, with the long-ranged forces of the Born charges. A mode's diffusivity sums its couplings to the others by the heat flux, and we gave that sum's delta function a Gaussian's standard deviation of 2.1 meV, which is four spacings of the lower half of the modes. The modes have Bose–Einstein statistics, and the structure is frozen at every temperature. Anharmonicity, the long free paths of sound waves, any electrons' heat and a film's interfaces are left out.", "known_error": "It failed its check, and can read far too low. For 17 films of silicon nitride, silicon and carbon at room temperature, it gave a median 0.7 of the measured value, and 0.4 to 1.0 for eight in ten. It told them apart no better than one constant does. Hydrogenated silicon came out at a third of the measured value, and a bulk diamond-like carbon at under a tenth. Three carbon films read 0.8 to 1.5 at room temperature, and 0.4 to 0.9 at 100 K.", "cautions": ["Some of these results are doubtful; see the notes after them."], "at_300_k_w_per_m_k": 1.45, "along_x_y_and_z_at_300_k_w_per_m_k": [1.51, 1.5, 1.35], "by_temperature_w_per_m_k": {"100 K": 0.501, "150 K": 0.84, "200 K": 1.11, "250 K": 1.31, "300 K": 1.45, "400 K": 1.65, "500 K": 1.76, "600 K": 1.83}, "notes_on_the_results": {"cautions": ["In this cell, halving or doubling the Gaussian changes the value at 300 K by 11%.", "In this cell, halving or doubling the Gaussian changes the value at 100 K by 27%."]}}, "dielectric_response": {"method": "Perturbation theory in r²SCAN+rVV10 by our DFT code, on a shifted 2×2×2 mesh, with the ions' part from the harmonic modes at Γ. One soft mode can dominate that part in a cell.", "known_error": "These weren't checked against measurements, and defect levels in a quenched cell's gap can inflate them. In 16 cells the electronic constant was a median 7% above that of a method in VASP, and the static one 11%.", "electronic_dielectric_constant": 7.24, "static_dielectric_constant": 13.0, "mean_born_charges_e": {"C": -0.61, "N": -2.79, "Si": 3.47}}, "run_times": ["r²SCAN+rVV10 relaxation, perturbation theory with a field and Allen–Feldman sums in our DFT code (100 atoms): 556 s on 16 vCPUs (AMD EPYC)."]}